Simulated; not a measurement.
{"formula": "Zn5TeSe4", "space_group": "I-4m2", "property": "point defect", "of": {"defect": "N on Te's site"}, "method": {"name": "HSE06 supercell at one k-point, with the atoms held where r²SCAN left them after a search in PBEsol, and corrected for its size", "program": "VASP 6.6.1, with our DFT code for the band gap and the permittivities, and pydefect 0.10.1 for the correction"}, "notes": ["Charges from +1 to −1 were calculated, in a supercell of 90 atoms whose images lie 12.2 Å apart. There, at one mean-value k-point, away from Γ, VASP relaxed seven defect structures with PBEsol, and then, with r²SCAN, the best at each charge that the defect held. A relaxation stops, often at its first step in the second functional, once it is predicted to gain under 4 meV more in the first or 8 meV in the second, and that gain is counted. One that runs out of steps may have up to 50 meV left. The size correction (after Kumagai and Oba) uses a static permittivity of 9.7 to 9.8 by axis.", "Only the nearest neighbours are listed, so longer bonds may be left out.", "A shallow level's depth isn't the hybrid's own, since the model takes its mass and permittivity from the study in r²SCAN.", "The remaining notes are on the crystal's structure and ground state.", "The gap in r²SCAN is typically 20 to 30% too narrow, by our tests.", "With spin–orbit coupling a gap in r²SCAN is usually too narrow, so it needn't be nearer the real one than the gap without."], "caution": "Some of these results are doubtful; see the notes after them.", "values": {"host_band_gap_eV": 2.07, "stable_charges": [0, -1], "transition_levels": [{"charges": "0/-1", "above_valence_band_eV": 0.09, "below_conduction_band_eV": 1.98, "kind": "shallow acceptor"}]}, "structure": {"cell": {"a": 4.078, "c": 28.681}, "sites": [["Zn", "2a", 0, 0, 0], ["Zn", "4e", 0, 0, 0.1937], ["Zn", "4e", 0, 0, 0.4033], ["Te", "2c", 0, 0.5, 0.25], ["Se", "4f", 0, 0.5, 0.0483], ["Se", "4f", 0, 0.5, 0.6451]], "relaxed_in": "r²SCAN", "starting_structure": "a calculated one from the Materials Project"}, "ground_state": {"method": "r²SCAN", "program": "our DFT code", "energy_above_hull_meV_per_atom": 15, "magnetic_order": "none"}, "notes_on_the_results": {"notes": ["VASP then ran HSE06 on two of the defect's structures and on the perfect cell, with the atoms held. Those are the states that were stable in r²SCAN or might become so, and the hybrid hasn't tested any other charge. The valence-band top is the perfect cell's highest level, moved by r²SCAN's step from its k-point to the true top, and the gap of 2.1 eV is HSE06's by our DFT code. These values leave out spin–orbit coupling, which narrows the ground state's gap by 0.21 eV.", "As the Fermi level rises through the gap, the defect's charge goes from 0 to −1. (0/−1) is shallow: no deeper state of its hole was found, and a hydrogen-like model with a calculated band mass of 0.63 free-electron masses binds it by roughly 0.089 eV. No positive state was found to be stable in the gap.", "Counting from the valence-band top, the study from r²SCAN's energies, in the same gap, has (0/−1) shallow, about 0.089 eV from the valence-band top by a hydrogen-like model.", "At a charge of −1, it has 4 Zn at 1.98 Å, where Te had 4 Zn at 2.60 Å.", "In HSE06 some of the charge is in a band at a charge of 0, so that state is left out.", "These further numbers aren't settled. A state at a charge of 0 isn't counted, since some of the charge is in a band. If it is counted, then by HSE06's own states, at 0 and −1, (0/−1) lies 0.04 eV above the valence-band top. The energy of so spread a hole depends on the cell. At its one k-point, the perfect crystal's highest filled level lies 0.17 eV below the valence-band top, and the hole gains up to 0.06 eV by exchange with itself."], "on_the_method": {"known_error": "Only two deep acceptors' levels were checked, which were 0.06 and 0.13 eV deeper than measured."}}, "run_times": {"this_property": ["Our DFT code, r²SCAN single point (10 atoms, 49 k-points): 7 s on 4 vCPUs (Intel Xeon 6975P-C).", "Our DFT code, HSE06 single point (10 atoms, 49 k-points): 40 s on 16 vCPUs (Intel Xeon).", "Our DFT code, r²SCAN single point with band energies (10 atoms, 81 k-points, bands at 4 k-points): 9 s on 4 vCPUs (Intel Xeon 6975P-C).", "Our DFT code, r²SCAN DFPT Γ-point phonons, permittivity and Born charges with their ground state (10 atoms, 81 k-points, 392-point k-mesh for the density and further k-points of its own for the field's response): 68 s on 16 vCPUs (AMD EPYC).", "pydefect, finite-size charge corrections, 7 runs: 1 to 3 s each on 4 vCPUs, summing to 14 s.", "Its runs, timed or not, include those on the perfect crystal, and the semilocal search for the defect's structures."]}}